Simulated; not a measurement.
{"property": "core-level binding energies and their shifts (XPS)", "surface": "bare β-Si₃N₄(0001)", "species": "N2H4 (hydrazine), adsorbed whole. 1 of its N is bonded to 1 Si of the surface. It donates 2 hydrogen bonds.", "structure_from": "r²SCAN+rVV10 in our DFT code relaxed it, after a search with a learned potential. It's the lowest structure found in which the adsorbate stays whole, and its reactions, which may lead lower, weren't searched for. In that functional it lies at -3.06 eV from the clean slab and the free adsorbate.", "series": ["Core levels after adsorption of N2H4 on β-Si₃N₄(0001), changing how the surface is ended"], "slab": "The slab was cut from the bulk crystal, with five atomic planes. Its lowest layers are held at the bulk's places, and their cut bonds are capped with H. Its top was annealed with the learned potential PET-MAD-S 1.6, and r²SCAN+rVV10 then chose among several forms. Here its cell has 45 Si, 62 N and 22 H in all, on 1.50 nm², which makes 0.67 of the added species per nm². This is the cleaved face, whose threefold Si and twofold N atoms have states in the gap. The crystal's own narrow channels run straight through the slab, to its held back. The clean face is metastable, as a rearranged form of a slab of 123 atoms lies about 1.5 eV lower in r²SCAN+rVV10.", "definition": "A binding energy is the energy that takes one electron out of that atom's core shell, with the other electrons relaxed and the nuclei held, as in the main line of an X-ray photoelectron spectrum (XPS). It counts from the clean face's vacuum level, with the substrate's own lines held where they are on the clean face, as spectra are aligned in practice. A measured spectrum counts from the sample's Fermi level, and so lies several eV lower, so it's the distances between the lines here, the substrate's included, that compare with one. A shift is this line less the other, so that a positive one is a higher binding energy. Its initial-state part is the change in the depth of the shell's Kohn–Sham level without a hole, and its final-state part is the rest, which is negative where the hole is better screened. Satellites, multiplets and vibrations are left out.", "method": "Plane-wave PAW DFT in VASP 6.6.1, in r²SCAN, HSE06 and PBEsol, all on that one structure, with a cutoff of 450 eV, real-space projectors, Gaussian smearing of 0.05 eV, the Γ point, and the Coulomb kernel cut off across the vacuum. The PAW files are Si_GW, N_GW and H. Each energy is the difference of two self-consistent total energies, with and without the hole (ΔSCF). The hole is spherical and has no spin, and the rest of the core is frozen. The runs have no spin. The electron leaves the slab. Our own classical correction turns the thin slab, with a hole in every cell, into a thick solid with one hole. It treats the hole as a charge in a layered dielectric (after Komsa and Pasquarello, Phys. Rev. Lett. 110, 095505, 2013), whose permittivity is the slab's own answer to a field in r²SCAN. With a hole the bands' fillings are held, with few or no empty bands, so VASP's warnings of too few bands and of their order are expected. The energy is minimised until a step gains under 3 meV, or for at most 16 steps (twice, if those still gain over 30), in PBEsol from the ground state's orbitals, and then in each other functional from the last one's. That aims at the state which grows out of the ground state, though where the hole pulls an empty level down, electrons can drift into it. Charges are Bader's, from critic2, and count the hole's own. They're only a rough guide to a shift, since a hole makes its atom's basin swell, and the border between two atoms of one element moves easily. So a species' gain of Bader electrons overstates what the hole draws from the slab, most of all where its atom is bonded to the surface. A bond here is a distance within about 0.4 Å of the sum of two covalent radii.", "scale": "The calculation gives only differences, so each functional is made to match one measured line of each element, which no shift depends on: N 1s at 405.52 eV in NH3 gas (as given by Jana and Herbert, 2023); Si 2p3/2 at 107.1 eV in SiH4 gas (our estimate from the 107.3 eV that Ozaki et al., 2016 give for Si 2p, which we take for the doublet's centre).", "known_errors": "Our lab check was on OH, water and small molecules on oxides, half of them on TiO₂. r²SCAN missed 14 measured shifts between two lines of one element in one sample by 0.30 eV on average, or 11% of their mean size (HSE06 by 0.31 eV and PBEsol by 0.29 eV), and by 1.1 at most, and had the right sign in 14 of the 14 of 0.2 eV or more. It missed 4 distances between lines of unlike elements by 0.34 eV on average, or 0.16% (HSE06 by 0.26 eV and PBEsol by 0.53 eV), and by 0.5 at most. That met our own marks. It had no case like this one, with such a species on this sort of substrate, so these values' errors may be larger. On the molecules by which we chose the PAW files, r²SCAN's shifts differed on average from those of all-electron PySCF, whose whole core relaxes, by 0.04 eV for N (1%; 8 molecules; 0.02 eV in the final-state part alone) and 0.18 eV for Si (7%; 6 molecules; 0.11 eV in the final-state part alone). In tests on a few insulators and semiconductors, a line moved by 0.03 eV on average and 0.16 at most with the holes twice as far apart, at the same coverage (21 holes, in PBEsol); by 0.03 eV on average and 0.10 at most with a thicker slab (9 holes, in PBEsol); by 0.01 eV on average and 0.08 at most with a finer k-mesh (15 holes, in PBEsol); by 0.03 eV on average and 0.13 at most with a cutoff of 600 eV and exact projectors (9 holes, in r²SCAN). Between our thin slabs of one compound, the distance of the substrate's own lines from each other varies by up to about 0.4 eV (0.7 in SrTiO₃). No shift of a surface species from a free molecule was checked against measurements, and such a one also has the error of the face's vacuum level. The lines are for this coverage, and include the field of the species in the other cells. In three PBEsol tests outside metals, a quarter of the coverage moved a line by 0.14 to 0.37 eV, or 14 to 27% of the species' change to the vacuum level. A line also depends on its structure: bonds 0.02 Å shorter moved one molecule's Hf 4f by 0.22 eV.", "substrate": {"about": "Its own lines are of a hole on one atom near the clean slab's middle, which is only 3 Å under its outermost atoms, moved by their initial-state shifts to the mean of that element's atoms there.", "binding_energy_eV": {"Si 2p3/2": {"r²SCAN": 106.81, "HSE06": 106.81, "PBEsol": 106.73}, "N 1s": {"r²SCAN": 402.64, "HSE06": 402.66, "PBEsol": 402.81}}, "standard_deviation_of_those_atoms'_levels_in_r²SCAN_eV": {"Si": 0.15, "N": 0.25}, "electronic_permittivity_in_the_slab's_middle_in_r²SCAN": 4.3, "change_of_the_vacuum_level_from_the_clean_face's_in_r²SCAN_eV": -0.46}, "lines": [{"line": "N 1s", "atom": "N1", "which_is": "N in N2H4, bonded to 2 H and N, and to Si of the surface", "atoms_like_it_with_itself": 1, "bond_lengths_ang": {"H": [1.03, 1.05], "N": [1.46], "surface Si": [1.84]}, "hydrogen_bonds": ["donated to N, 1.79 Å from the H", "donated to N, 2.22 Å from the H"], "height_over_the_clean_face's_outermost_heavy_atom_ang": 1.1, "binding_energy_eV": {"r²SCAN": 406.84, "HSE06": 406.9, "PBEsol": 406.84}, "shifts": [{"from": "the substrate's own line", "eV": {"r²SCAN": 4.2, "HSE06": 4.24, "PBEsol": 4.03}, "initial-state_part_in_r²SCAN_eV": 3.33, "final-state_part_in_r²SCAN_eV": 0.87}, {"from": "free N2H4's N bonded to 2 H and N", "eV": {"r²SCAN": 0.88, "HSE06": 0.91, "PBEsol": 0.84}, "initial-state_part_in_r²SCAN_eV": 3.07, "final-state_part_in_r²SCAN_eV": -2.19}], "in_r²SCAN": {"bader_charge_without_and_with_the_hole_e": [-1.15, -1.14], "species'_gain_of_bader_electrons_with_the_hole": 0.26, "correction_for_the_hole's_images_already_included_eV": 2.04}}, {"line": "N 1s", "atom": "N2", "which_is": "N in N2H4, bonded to 2 H and N", "atoms_like_it_with_itself": 1, "bond_lengths_ang": {"H": [1.02, 1.02], "N": [1.46]}, "height_over_the_clean_face's_outermost_heavy_atom_ang": 2.4, "binding_energy_eV": {"r²SCAN": 406.35, "HSE06": 406.44, "PBEsol": 406.3}, "shifts": [{"from": "the substrate's own line", "eV": {"r²SCAN": 3.72, "HSE06": 3.78, "PBEsol": 3.49}, "initial-state_part_in_r²SCAN_eV": 2.21, "final-state_part_in_r²SCAN_eV": 1.51}, {"from": "free N2H4's N bonded to 2 H and N", "eV": {"r²SCAN": 0.4, "HSE06": 0.44, "PBEsol": 0.3}, "initial-state_part_in_r²SCAN_eV": 1.96, "final-state_part_in_r²SCAN_eV": -1.56}], "in_r²SCAN": {"bader_charge_without_and_with_the_hole_e": [-0.77, -0.88], "species'_gain_of_bader_electrons_with_the_hole": 0.21, "correction_for_the_hole's_images_already_included_eV": 2.18}}, {"line": "Si 2p3/2", "atom": "Si3", "which_is": "surface Si bonded to 3 N, and to N of the species", "atoms_like_it_with_itself": 1, "bond_lengths_ang": {"N": [1.62, 1.74, 1.8], "species N": [1.84]}, "height_over_the_clean_face's_outermost_heavy_atom_ang": -0.3, "binding_energy_eV": {"r²SCAN": 106.82, "HSE06": 106.86, "PBEsol": 106.74}, "shifts": [{"from": "the substrate's own line", "eV": {"r²SCAN": 0.01, "HSE06": 0.05, "PBEsol": 0.02}, "initial-state_part_in_r²SCAN_eV": -0.07, "final-state_part_in_r²SCAN_eV": 0.08}], "in_r²SCAN": {"bader_charge_without_and_with_the_hole_e": [3.04, 2.95], "correction_for_the_hole's_images_already_included_eV": 1.86}}], "agreement_of_the_functionals": {"shifts_whose_sign_they_agree_on": 4, "shifts_whose_sign_they_disagree_on": 0, "other_shifts_within_0.1_eV_of_zero_in_one_or_more": 1, "their_mean_span": "0.15 eV, or 8% of the shifts' mean size"}, "clean_face's_top_atoms'_binding_energies_in_r²SCAN_eV": ["N bonded to 3 Si, 0.0 Å deep: 404.16", "Si bonded to 3 N, 0.5 Å deep: 107.24", "N bonded to 2 Si, 0.2 Å deep: 401.74", "Si bonded to 4 N, 1.6 Å deep: 106.64", "N bonded to 3 Si, 1.7 Å deep: 402.12", "N bonded to 3 Si, 1.7 Å deep: 402.98"], "structure": {"about": "In Å, with z along the outward normal. The atoms with lines are numbered, and the rest of the species and the slab's nearest atoms follow.", "cell_ang": [[13.158, 0.0, 0.0], [-6.579, 11.395, 0.0], [0.0, 0.0, 20.0]], "atoms": ["N1 0.00 0.00 0.00", "N2 0.60 0.38 1.27", "Si3 1.14 0.18 -1.44", "H 1.34 -0.30 1.44", "H 1.09 1.25 1.07", "H -0.87 0.56 -0.18", "H -0.33 -0.98 0.04", "N 2.02 1.54 -1.36", "N 0.13 0.03 -2.85", "N -2.07 1.09 -1.39", "N 2.11 -1.31 -1.16", "N -0.33 -2.71 -1.36", "Si -1.59 0.26 -2.80", "Si 2.56 2.27 -2.75", "Si 1.06 0.10 -4.30", "Si 1.26 -2.73 -1.62", "Si 3.76 -1.34 -1.63", "Si -2.84 2.48 -1.63", "N 2.06 1.51 -4.29", "N 2.09 -1.32 -4.28", "Si -1.27 -2.70 -2.76", "N 4.22 -0.28 -2.87", "N -2.30 -1.31 -2.80"]}, "run_times": ["the ground state of a slab in VASP, in PBEsol and then r²SCAN and then HSE06, with its answer to a field (129 atoms): 1,179 s on 16 vCPUs (AMD EPYC).", "a core hole of a slab in VASP, in PBEsol and then r²SCAN and then HSE06, 3 runs (129 atoms): 553 to 577 s each on 16 vCPUs (Intel Xeon)."]}